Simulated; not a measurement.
{"formula": "LiTlZrCl6", "space_group": "P-31c", "property": "refractive index and optical absorption", "method": {"name": "r²SCAN+rVV10 by independent particles, moved to HSE06's gap, without excitons, local fields, phonons or spin–orbit coupling", "program": "dft", "known_error": "In our tests on 54 crystals with direct gaps over 1.2 eV, it missed the refractive index measured below the gap by 3% on average, while Abbe numbers were about a quarter too high, and absorption near the edge was often only half the measured."}, "notes": ["If p, d or f levels of Tl form a band edge, spin–orbit coupling mixes them, which can brighten a weak or forbidden transition, though not one that parity forbids.", "The onsets share the error of HSE06's gap. In our tests on 150 semiconductors to which it gave 1 to 4 eV, HSE06 missed the measured gap by 0.3 eV on average, and was up to about 1 eV too narrow in ionic ones.", "In our tests on five halides of Tl or Pb, HSE06's gap with the coupling was 0.4 to 1.0 eV narrower than the measured one.", "The remaining notes are on the crystal's structure and ground state.", "The gap of a halide in r²SCAN+rVV10 is typically 25 to 35% too narrow, by our tests."], "caution": "Some of these results are doubtful; see the notes after them.", "values": {"refractive_index_at_long_wavelengths": 1.87, "electronic_permittivity": 3.51, "refractive_index_at_589_nm": 1.93, "refractive_index_at_589_nm_by_polarisation": {"across c": 1.92, "along c": 1.96}, "birefringence_at_long_wavelengths": 0.027, "birefringence_at_589_nm": 0.035, "abbe_number": 20, "onset_of_direct_absorption_at_1_per_μm_eV": 4.07, "onset_above_band_gap_eV": 0.31, "onset_of_direct_absorption_at_10_per_μm_eV": 4.18, "direct_absorption_at_589_nm_per_μm": 0, "efficiency_of_an_ideal_solar_cell_0.5_μm_thick_by_direct_absorption_percent": 0.0}, "structure": {"cell": {"a": 6.547, "c": 13.529}, "sites": [["Li", "2c", "1/3", "2/3", 0.25], ["Tl", "2b", 0, 0, 0], ["Zr", "2d", "2/3", "1/3", 0.25], ["Cl", "12i", 0.0078, 0.3799, 0.6437]], "relaxed_in": "r²SCAN+rVV10", "starting_structure": "a calculated one from the Alexandria database"}, "ground_state": {"method": "r²SCAN+rVV10", "program": "dft", "energy_above_hull_meV_per_atom": 31, "magnetic_order": "none"}, "notes_on_the_results": {"notes": ["Every transition is moved up by 0.69 eV, which makes the least direct gap 3.96 eV, as in HSE06. The band gap in HSE06 is 3.76 eV, and without phonons nothing is absorbed between the two.", "The transition across r²SCAN+rVV10's least direct gap, at Γ, is weak: its Kane energy 2|p|²/m is 0.29 eV, as a mean over polarisations (0.43 across c and 0.00 along c). That is summed over the 3 transitions within about 0.03 eV of the lowest. The first transition at that point whose mean Kane energy is 1 eV or more lies 0.83 eV higher.", "The polarisations' onsets lie close together: their spread, from where one reaches 1 per μm to where all do, is 0.02 eV.", "Up to 11 eV, the mean ε₂, smoothed by 0.1 eV, has peaks of 2.5 at 4.3 eV, 4.9 at 5.4 eV, 4.2 at 7.6 eV and 4.0 at 8.3 eV.", "Spin–orbit coupling, which is left out, narrows the least direct gap by 0.08 eV, and may move the onsets by as much."]}, "run_times": {"this_property": ["HSE06 single point with band energies (18 atoms, 12 k-points, bands at 5 k-points): 29 s on 16 vCPUs (Intel Xeon).", "r²SCAN+rVV10 single point with independent-particle optics (18 atoms, 48 k-points, 170 bands, k·p interpolation between the k-points): 77 s on 4 vCPUs (Intel Xeon).", "r²SCAN+rVV10 single point with independent-particle optics (18 atoms, 48 k-points, 1 k-point for the optics, 49 empty bands): 47 s on 4 vCPUs (Intel Xeon).", "Together these used 16 vCPU-minutes."]}}